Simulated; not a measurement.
{"formula": "HoHg2", "space_group": "P6/mmm", "property": "plasma frequency and Fermi velocity", "method": {"name": "r²SCAN", "program": "Our DFT code and BoltzTraP2 26.3.1", "known_error": "In our tests on 28 metals, its plasma frequencies missed the measured ones by 13% in the median and were mostly too high, most of all in the magnets Fe and FeSn, at 1.7 and 2.6 times the measured."}, "notes": ["BoltzTraP2 interpolated the bands from 240 irreducible k-points. The sums over the Fermi surface are at 300 K, without spin–orbit coupling. The plasma frequency is Drude's, unscreened. All electrons are taken to have one mean free path λ, which isn't calculated. Correlations that make electrons heavier are left out.", "These are the figures of the magnetic order that is given, and can change much with that order.", "The remaining notes are on the crystal's structure and ground state.", "Ho is calculated as trivalent, with its 4f electrons held in the core, so their moment and levels are left out. Its PAW file is pslibrary's, regenerated with an added f projector that was set by agreement with VASP.", "The ground state's values with spin–orbit coupling are our DFT code's without it, plus the changes that VASP finds in r²SCAN, since our DFT code can't add it with our PAW files that hold 4f electrons in the core."], "caution": "The crystal's structure or ground state is in some doubt; see the notes after the results.", "structure": {"cell": {"a": 4.852, "c": 3.437}, "sites": [["Ho", "1a", 0, 0, 0], ["Hg", "2d", "1/3", "2/3", 0.5]], "relaxed_in": "r²SCAN", "starting_structure": "a measured one from the Crystallography Open Database"}, "values": {"plasma_frequency_eV": 5.63, "rms_fermi_velocity_1e5_m_per_s": 7.56, "resistivity_times_mean_free_path_1e-16_ohm_m2": 12.4, "lowest_plasma_frequency_eV": 4.89, "highest_plasma_frequency_eV": 6.87, "resistivity_times_mean_free_path_along_best_axis_1e-16_ohm_m2": 8.25, "resistivity_times_mean_free_path_along_worst_axis_1e-16_ohm_m2": 16.6, "spin_polarisation_of_current_percent": 9}, "ground_state": {"method": "r²SCAN", "program": "our DFT code", "energy_above_hull_meV_per_atom": 17, "magnetic_order_without_4f_moments": "ferromagnetic"}, "notes_on_the_results": {"notes": ["The plasma frequency is 4.89 eV in the ab plane and 6.87 along c, with a root mean square of 5.63.", "The resistivity times λ is 16.6 × 10⁻¹⁶ Ω m² in the ab plane and 8.25 along c, with a harmonic mean of 12.4.", "The mean plasma frequency is 4.16 eV for the majority spin and 3.80 eV for the minority spin, which add in squares. In these sums the two spins have 0.30 and 0.20 states per eV and atom, with root-mean-square velocities of 7.22 and 8.04 × 10⁵ m/s. With one relaxation time, the current's spin polarisation is 9%, in favour of the majority spin.", "The remaining notes are on the crystal's structure and ground state.", "Learned potentials relaxed some other structures of this formula and put them higher, and DFT didn't calculate them, so one may still be lower.", "DFT often gives a metal weak moments, outside its 4f shells, that the real one lacks, so this one's may not be real."]}, "run_times": {"this_property": ["Our DFT code, r²SCAN single point with band energies, 2 runs (3 atoms, 3,724 k-points, spin-polarised): 29 s (bands at 112 k-points) and 31 s (bands at 240 k-points) on 4 vCPUs (AMD EPYC).", "Our DFT code, r²SCAN single point with band energies (3 atoms, 3,724 k-points, bands at 320 k-points, spin-polarised): 13 s on 16 vCPUs (AMD EPYC).", "BoltzTraP2, band interpolation and Boltzmann transport, 2 runs (3 atoms, 8 bands): 13 s (112 irreducible k-points) and 15 s (240 irreducible k-points) on 4 vCPUs (Intel Xeon).", "Together these used 9.3 vCPU-minutes."]}}